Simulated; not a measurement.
{"formula": "RbCd3V3O11", "space_group": "P2_1/c", "property": "electric field gradients and quadrupole couplings", "method": {"name": "r²SCAN", "program": "dft", "known_error": "In our tests on 74 crystals, 83 quadrupole couplings of various elements lay typically 10% from the measured ones, and within 25% four times in five, though small ones can be far off."}, "notes": ["The gradients are for atoms at rest. Vzz is the tensor's principal value of largest size. A coupling is the size of eQVzz/h, for the isotope's tabulated quadrupole moment Q (Stone, IAEA, INDC(NDS)-0833, 2021). A site's number counts its element's sites in the structure's order.", "The remaining notes are on the crystal's structure and ground state.", "In a chromate or an alkali metal's vanadate, the gap in r²SCAN can be too wide, as four were by 15 to 23% in our tests."], "caution": "Some of these results are doubtful; see the notes after them.", "structure": {"cell": {"a": 8.4, "b": 9.781, "c": 12.613, "beta": 98.45}, "sites": [["Rb", "4e", 0.1107, 0.2479, 0.0105], ["Cd", "4e", 0.081, 0.6246, 0.7616], ["Cd", "4e", 0.4346, 0.6036, 0.6534], ["Cd", "4e", 0.453, 0.6458, 0.9321], ["V", "4e", 0.2214, 0.5669, 0.3951], ["V", "4e", 0.2339, 0.5688, 0.1484], ["V", "4e", 0.3201, 0.175, 0.2853], ["O", "4e", 0.0365, 0.5019, 0.3774], ["O", "4e", 0.0514, 0.5002, 0.1266], ["O", "4e", 0.1304, 0.2301, 0.2657], ["O", "4e", 0.2153, 0.7425, 0.3977], ["O", "4e", 0.2186, 0.7424, 0.1483], ["O", "4e", 0.322, 0.5074, 0.7847], ["O", "4e", 0.3218, 0.5157, 0.2828], ["O", "4e", 0.3241, 0.5028, 0.5073], ["O", "4e", 0.3439, 0.5102, 0.0547], ["O", "4e", 0.4146, 0.2326, 0.4087], ["O", "4e", 0.4215, 0.2394, 0.1894]], "relaxed_in": "r²SCAN", "starting_structure": "a measured one from the Crystallography Open Database"}, "values": {"sites": {"Rb": {"Vzz_1e21_V_per_m2": -1.99, "asymmetry": 0.3, "isotope": "87Rb", "quadrupole_coupling_size_MHz": 6.42, "highest_NQR_line_MHz": 3.26}, "Cd1": {"Vzz_1e21_V_per_m2": -3.13, "asymmetry": 0.89}, "Cd2": {"Vzz_1e21_V_per_m2": 6.54, "asymmetry": 0.83}, "Cd3": {"Vzz_1e21_V_per_m2": 5.76, "asymmetry": 0.37}, "V1": {"Vzz_1e21_V_per_m2": 3.69, "asymmetry": 0.11, "Vzz_axis": "towards a neighbouring O", "isotope": "51V", "quadrupole_coupling_size_MHz": 4.64, "highest_NQR_line_MHz": 0.994}, "V2": {"Vzz_1e21_V_per_m2": 4.17, "asymmetry": 0.18, "Vzz_axis": "at 69° to its shortest bond (to O)", "isotope": "51V", "quadrupole_coupling_size_MHz": 5.24, "highest_NQR_line_MHz": 1.12}, "V3": {"Vzz_1e21_V_per_m2": -1.99, "asymmetry": 0.66, "Vzz_axis": "towards a neighbouring O", "isotope": "51V", "quadrupole_coupling_size_MHz": 2.5, "highest_NQR_line_MHz": 0.512}, "O1": {"Vzz_1e21_V_per_m2": 4.04, "asymmetry": 0.84, "isotope": "17O", "quadrupole_coupling_size_MHz": 2.5, "highest_NQR_line_MHz": 0.679}, "O2": {"Vzz_1e21_V_per_m2": 3.96, "asymmetry": 0.76, "isotope": "17O", "quadrupole_coupling_size_MHz": 2.45, "highest_NQR_line_MHz": 0.674}, "O3": {"Vzz_1e21_V_per_m2": 3.2, "asymmetry": 0.35, "isotope": "17O", "quadrupole_coupling_size_MHz": 1.98, "highest_NQR_line_MHz": 0.581}, "O4": {"Vzz_1e21_V_per_m2": -2.63, "asymmetry": 0.74, "isotope": "17O", "quadrupole_coupling_size_MHz": 1.63, "highest_NQR_line_MHz": 0.449}, "O5": {"Vzz_1e21_V_per_m2": 2.79, "asymmetry": 0.54, "isotope": "17O", "quadrupole_coupling_size_MHz": 1.73, "highest_NQR_line_MHz": 0.493}, "O6": {"Vzz_1e21_V_per_m2": 1.64, "asymmetry": 0.99, "isotope": "17O", "quadrupole_coupling_size_MHz": 1.02, "highest_NQR_line_MHz": 0.269}, "O7": {"Vzz_1e21_V_per_m2": -4.13, "asymmetry": 0.43, "isotope": "17O", "quadrupole_coupling_size_MHz": 2.56, "highest_NQR_line_MHz": 0.742}, "O8": {"Vzz_1e21_V_per_m2": -3.41, "asymmetry": 0.67, "isotope": "17O", "quadrupole_coupling_size_MHz": 2.11, "highest_NQR_line_MHz": 0.589}, "O9": {"Vzz_1e21_V_per_m2": -4.4, "asymmetry": 0.55, "isotope": "17O", "quadrupole_coupling_size_MHz": 2.72, "highest_NQR_line_MHz": 0.775}, "O10": {"Vzz_1e21_V_per_m2": -4.36, "asymmetry": 0.58, "isotope": "17O", "quadrupole_coupling_size_MHz": 2.7, "highest_NQR_line_MHz": 0.766}, "O11": {"Vzz_1e21_V_per_m2": 3.59, "asymmetry": 0.96, "isotope": "17O", "quadrupole_coupling_size_MHz": 2.22, "highest_NQR_line_MHz": 0.591}}}, "ground_state": {"method": "r²SCAN", "program": "dft", "energy_above_hull_meV_per_atom": 0, "magnetic_order": "none"}, "notes_on_the_results": {"notes": ["By Löwdin's projections, V1's d orbitals hold 3.30 electrons, and dxy + dx²−y² − (dxz + dyz)/2 − dz² is +0.15, with z along the axis of Vzz; V2's d orbitals hold 3.28 electrons, and dxy + dx²−y² − (dxz + dyz)/2 − dz² is +0.15, with z along the axis of Vzz; V3's d orbitals hold 3.29 electrons, and dxy + dx²−y² − (dxz + dyz)/2 − dz² is −0.11, with z along the axis of Vzz. These counts move charge from anions to cations, so they compare only between sites with like neighbours, and to about 0.03 electron. A positive imbalance makes Vzz more positive, but uneven p orbitals, which aren't counted, often outweigh it.", "Where the asymmetry is near 1, Vzz's sign and axis say little."]}, "run_times": {"this_property": ["r²SCAN single point with electric field gradients (72 atoms, 40 k-points): 1.8 min on 16 vCPUs (Intel Xeon).", "r²SCAN single point (72 atoms, 40 k-points): 2.2 min on 16 vCPUs (Intel Xeon).", "Together these used 65 vCPU-minutes."]}}